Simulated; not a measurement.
{"formula": "Ti2PTe2", "space_group": "R-3m", "property": "plasma frequency and Fermi velocity", "method": {"name": "r²SCAN+rVV10", "program": "The DFT code and BoltzTraP2 26.3.1", "known_error": "In our tests on 28 metals, its plasma frequencies missed the measured ones by 13% in the median and were mostly too high, most of all in the magnets Fe and FeSn, at 1.7 and 2.6 times the measured."}, "notes": ["BoltzTraP2 interpolated the bands from 256 irreducible k-points. The sums over the Fermi surface are at 300 K, without spin–orbit coupling. The plasma frequency is Drude's, unscreened. All electrons are taken to have one mean free path λ, which isn't calculated. Correlations that make electrons heavier are left out."], "structure": {"cell": {"a": 3.637, "c": 28.968}, "sites": [["Ti", "6c", 0, 0, 0.379], ["P", "3a", 0, 0, 0], ["Te", "6c", 0, 0, 0.2253]], "relaxed_in": "r²SCAN+rVV10", "starting_structure": "a calculated one from the Materials Project"}, "values": {"plasma_frequency_eV": 3.23, "rms_fermi_velocity_1e5_m_per_s": 4.81, "resistivity_times_mean_free_path_1e-16_ohm_m2": 23.2, "lowest_plasma_frequency_eV": 1.62, "highest_plasma_frequency_eV": 3.78, "resistivity_times_mean_free_path_along_best_axis_1e-16_ohm_m2": 16.9, "resistivity_times_mean_free_path_along_worst_axis_1e-16_ohm_m2": 88.8}, "ground_state": {"method": "r²SCAN+rVV10", "program": "dft", "energy_above_hull_meV_per_atom": 0, "magnetic_order": "none"}, "notes_on_the_results": {"notes": ["The plasma frequency is 3.78 eV in the ab plane and 1.62 along c, with a root mean square of 3.23. On their own k-mesh, these sums have 0.38 states per eV and atom at the Fermi level.", "The resistivity times λ is 16.9 × 10⁻¹⁶ Ω m² in the ab plane and 88.8 along c, with a harmonic mean of 23.2."]}, "run_times": {"this_property": ["r²SCAN+rVV10 single point with band energies (5 atoms, 432 k-points, bands at 88 k-points): 9 s on 4 vCPUs (AMD EPYC).", "r²SCAN+rVV10 single point with band energies, 2 runs (5 atoms, 432 k-points): 7 s (bands at 256 k-points) and 8 s (bands at 320 k-points) on 16 vCPUs (AMD EPYC).", "BoltzTraP2, band interpolation and Boltzmann transport, 2 runs (5 atoms, 5 bands): 3 s (88 irreducible k-points) and 4 s (256 irreducible k-points) on 4 vCPUs (AMD EPYC).", "Together these used 5.1 vCPU-minutes."]}}